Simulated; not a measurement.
{"subject": "Diffusion of one Cu adatom on two layers of pseudomorphic Ta on Mo(110)", "series": ["Adatoms on two layers of pseudomorphic Ta on Mo(110), in which the adatom changes", "Cu adatoms on Mo(110), with a pseudomorphic cap beneath them, in which the cap changes"], "substrate": "The cell has Mo₄₈Ta₃₂ and one adatom, in 10.89 × 10.89 Å at 109°, and is 24.4 Å high. It was cut from the bcc crystal (a = 3.143 Å in r²SCAN+rVV10), with close-packed rows along x, and its lowest 32 atoms are held. The added element's arrangement is a chosen model, begun on the sites that continue the metal's own stacking, and wasn't compared with others, such as mixed, clustered or misfitted ones. The clean slab was relaxed in each semilocal method, also from one random shake, which found nothing lower by over 0.02 eV. No other reconstruction was tried, whatever the real face does.", "method": {"r²SCAN+rVV10": "Plane-wave PAW in the DFT code, with a cutoff of 450 eV (the middle of a smooth one), 3 × 3 k-points centred on Γ, Gaussian smearing of 0.15 eV extrapolated to zero, and a dipole correction. Sites and saddles were run without spin, unless a test of each found a lower magnetic state. Each site and saddle is converged to 0.03 eV/Å on DFT's own forces, and each saddle's DFT curvature along its path is negative or nearly zero, unless a doubt says otherwise. Forces had an SCF tolerance of 1e-6 eV an atom, which is looser than the default. Each energy had the default, and the program's search for lower electronic states.", "PBEsol": "Converged in the same way at its own lattice constant (-0.4%), with a cutoff of 420 eV. Its points began at r²SCAN+rVV10's, and it had no search of its own for other sites or paths.", "RPBE": "Converged in the same way at its own lattice constant (+1.0%), with a cutoff of 420 eV. Its points began at r²SCAN+rVV10's, and it had no search of its own for other sites or paths.", "search": "The learned potential PET-MAD-S v1.6.0 and then PET-OMat-S v1.0.0, corrected to this case's 10 r²SCAN+rVV10 points, proposed the structures. From 6 unlike places it found 1 site and traced 2 paths between sites, and 2 exchanges with one surface atom, of which DFT followed the lowest if it came within about 0.6 eV of the hops. Every energy here is DFT's, but which sites a saddle joins, and the stability of each point in other directions, rest on that corrected potential. An exchange that DFT didn't follow can still end far below the adatom's lowest site.", "left_out": "The energies have no zero-point or thermal part, and no spin–orbit coupling. The cell is neutral, and the surface has no defects but those named."}, "known_errors": ["No measurement on a strained, capped, alloyed or partly covered metal was compared. Against 87 measured barriers on flat faces, mostly of metals, r²SCAN+rVV10's median error is 26% (0.08 eV), more often too high than too low, which misses our mark of 20%. Between cases that share an adatom or a substrate and differ by over 0.1 eV, it has the right order in 169 of 186 pairs, with a mean error of 47% of the mean difference. The measurements have errors too, and those of different laboratories sometimes differ severalfold. On the 67 that all three have, the median errors are 25% in r²SCAN+rVV10, 26% in PBEsol and 19% in RPBE.", "Against 26 measured adsorption energies of metal atoms, nearly all on metals, r²SCAN+rVV10's median error is 26% (0.53 eV; always guessing the measured median gives 15%), and it binds too strongly in 21. That misses our mark of 10%.", "A harder search from other starts, begun on another potential, was made for 24 random cases of this sort. It changed none of 31 barriers by over 0.03 eV, and 2 more had a value in only one of the searches. Rearranged structures are only met by chance, and it met one over 0.1 eV below the usual search's lowest in 1 of those cases. In one its lowest site was 1.6 eV (20%) higher.", "In 15 random cases on flat metals, two more layers with a finer k-mesh and more vacuum changed barriers by a mean of 0.01 eV (2% of their mean size) and at most 0.03 eV, and adsorption energies by a mean of 0.04 eV (1% or less of their mean size) and at most 0.14 eV. In 1 case the larger cell gave no barrier. In one more the two cells' lowest sites were unlike structures, 2.8 eV apart.", "In 11 random cases on flat metals, a wider cell changed barriers by a mean of 0.01 eV (3% of their mean size) and at most 0.07 eV, and adsorption energies by a mean of 0.04 eV (1% of their mean size) and at most 0.11 eV. In one more the two cells' lowest sites were unlike structures, 1.1 eV apart."], "meanings": "An adsorption energy is from the clean slab and the free atom, and is negative where the atom binds. A barrier for hopping is the highest saddle on the lowest route that was found from the adatom's lowest site to a copy of it, less that site's energy. A structure counts as rearranged, and not as a site, if an atom of the slab has left its place, or if the adatom lies over 2 Å below where it would touch the slab from above (by covalent radii).", "energies_eV": {"barrier for hopping, in the easiest direction": {"r²SCAN+rVV10": 0.298, "PBEsol": 0.307, "RPBE": 0.256}, "adsorption energy": {"r²SCAN+rVV10": -4.114, "PBEsol": -4.015, "RPBE": -3.284}}, "agreement_between_methods": ["The barrier for hopping spans 0.051 eV among these 3 methods, or 18% of their mean size.", "The adsorption energy spans 0.830 eV among these 3 methods, or 22% of their mean size.", "They agree on the sign of each energy that more than one of them gives."], "rates_per_second": {"about": "At 25, 100, 250 and 400 °C, for crossing one copy of that saddle from the site that its barrier counts from, by transition-state theory with no tunnelling or recrossing. Every method takes r²SCAN+rVV10's prefactors, which treat the adatom alone, on a held slab, as a quantum harmonic oscillator. The prefactors haven't been checked against measurements, and an error of 0.1 eV in a barrier changes a rate 49-fold at 25 °C and 5.6-fold at 400 °C.", "hopping, in the easiest direction": {"prefactor": "1.3e12, 1.3e12, 1.3e12, 1.3e12 (from vibrations of 1.2, 3.4 and 5.5 THz at the site, and 3.1 and 5.7 THz across the saddle)", "r²SCAN+rVV10": "1.2e7, 1.2e8, 1.7e9, 7.5e9", "PBEsol": "8.3e6, 9.2e7, 1.4e9, 6.4e9", "RPBE": "6.0e7, 4.5e8, 4.4e9, 1.6e10", "fastest_over_slowest": "7.3, 4.9, 3.1, 2.4"}}, "routes_in_r²SCAN+rVV10": {"barrier for hopping, in the easiest direction": "Routes of this height span the whole plane. On the corrected potential one of them has 1 move, of 2.7 Å, and advances by (0.9, -2.6) Å."}, "sites_and_saddles_in_r²SCAN+rVV10": {"lowest site": {"place": "a long bridge (the lattice's own site)", "nearest_neighbours_A": "2 Ta at 2.56, 1 Ta at 2.91, 1 Ta at 2.92", "height_over_the_clean_slab's_outermost_atom_A": 1.96, "most_displaced_atom_of_the_slab": "Ta, by 0.06 Å", "adatom's_Bader_charge_e": -0.39, "adatom's_Hirshfeld_moment_muB": 0.0, "change_in_the_work_function_eV": -0.29, "atoms_around_the_adatom_A": "Cu 0.00 0.00 0.00; Ta 0.95 1.32 -1.97; Ta -0.93 -1.34 -1.97; Ta -1.78 1.26 -1.93; Ta 1.80 -1.27 -1.92; Ta 0.01 3.85 -1.95; Ta -3.63 -1.29 -1.95; Ta 3.65 1.27 -1.95; Ta 0.02 -3.86 -1.95; Ta 0.01 -0.01 -4.36"}, "saddle of the hop": {"energy_over_the_lowest_site_eV": 0.298, "place": "a short bridge", "nearest_neighbours_A": "2 Ta at 2.52", "height_over_the_clean_slab's_outermost_atom_A": 2.06, "most_displaced_atom_of_the_slab": "Ta, by 0.07 Å", "adatom's_Bader_charge_e": -0.34, "adatom's_Hirshfeld_moment_muB": 0.0, "change_in_the_work_function_eV": -0.33, "adatom's_rough_share_of_the_motion_along_the_path": 0.97, "atoms_around_the_adatom_A": "Cu 0.00 0.00 0.00; Ta 0.47 -1.32 -2.09; Ta -0.46 1.32 -2.09; Ta -2.24 -1.27 -2.00; Ta 2.24 1.27 -2.00; Ta 3.19 -1.30 -2.04; Ta -3.19 1.30 -2.04"}}, "clean_surface": {"work_function_eV": {"r²SCAN+rVV10": 5.2, "PBEsol": 5.06, "RPBE": 4.84}, "top_layer's_d_band_centre_from_the_Fermi_level_eV": {"r²SCAN+rVV10": {"Ta": 1.24}}}, "free_atom": {"moment_muB": {"r²SCAN+rVV10": 1.0, "PBEsol": 1.0, "RPBE": 1.0}}, "run_times": ["r²SCAN+rVV10 relaxation of a bulk metal in the DFT code (1 atoms): 9 s on 8 vCPUs (AMD EPYC).", "r²SCAN+rVV10 relaxation of a clean slab (80 atoms): 716 s on 16 vCPUs (AMD EPYC).", "search for sites and paths on the learned potential PET-MAD-S v1.6.0 (81 atoms): 183 s on 8 vCPUs (AMD EPYC).", "r²SCAN+rVV10 single points that steer the search in the DFT code, 2 runs (81 atoms): 204 to 289 s each on 16 vCPUs (AMD EPYC, Intel Xeon).", "search for sites and paths on the learned potential PET-OMat-S v1.0.0, corrected to the DFT points so far, 2 runs (81 atoms): 168 to 219 s each on 8 vCPUs (AMD EPYC).", "r²SCAN+rVV10 points that settle a minimum, and its search for lower states, in the DFT code (81 atoms): 853 s on 16 vCPUs (AMD EPYC).", "r²SCAN+rVV10 points that settle a saddle, and its search for lower states, in the DFT code (81 atoms): 1,828 s on 16 vCPUs (AMD EPYC 9755).", "r²SCAN+rVV10 single point of a clean slab, with the search for lower states, in the DFT code (80 atoms): 1,106 s on 16 vCPUs (AMD EPYC).", "r²SCAN+rVV10 states of a free atom in the DFT code (1 atoms): 31 s on 8 vCPUs (AMD EPYC).", "r²SCAN+rVV10 single points for the adatom's vibrations in the DFT code, 2 runs (81 atoms): 445 to 1,093 s each on 16 vCPUs (AMD EPYC 9R45, Intel Xeon).", "PBEsol relaxation of a bulk metal in the DFT code (1 atoms): 7 s on 8 vCPUs (AMD EPYC).", "PBEsol relaxation of a clean slab, 2 runs (80 atoms): 31 to 375 s each on 16 vCPUs (AMD EPYC).", "PBEsol single point of a clean slab, with the search for lower states, in the DFT code (80 atoms): 596 s on 16 vCPUs (Intel Xeon).", "PBEsol states of a free atom in the DFT code (1 atoms): 11 s on 8 vCPUs (AMD EPYC).", "PBEsol points that settle a minimum, and its search for lower states, in the DFT code (81 atoms): 807 s on 16 vCPUs (AMD EPYC 9755).", "PBEsol points that settle a saddle, and its search for lower states, in the DFT code (81 atoms): 925 s on 16 vCPUs (Intel Xeon).", "RPBE relaxation of a bulk metal in the DFT code (1 atoms): 7 s on 8 vCPUs (AMD EPYC).", "RPBE relaxation of a clean slab, 2 runs (80 atoms): 36 to 427 s each on 16 vCPUs (AMD EPYC).", "RPBE single point of a clean slab, with the search for lower states, in the DFT code (80 atoms): 656 s on 16 vCPUs (AMD EPYC).", "RPBE states of a free atom in the DFT code (1 atoms): 11 s on 8 vCPUs (AMD EPYC).", "RPBE points that settle a minimum, and its search for lower states, in the DFT code (81 atoms): 436 s on 16 vCPUs (AMD EPYC).", "RPBE points that settle a saddle, and its search for lower states, in the DFT code (81 atoms): 630 s on 16 vCPUs (Intel Xeon)."]}